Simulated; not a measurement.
{"formula": "Cs2UMo3O12", "space_group": "P2/c", "property": "relaxed structure and formation energy", "method": {"name": "r²SCAN+U (U = 1 eV on uranium and 2.7 eV on Mo)", "program": "dft", "known_error": "On oxides and halides of Ce and uranium in our tests, it missed measured formation enthalpies by 0.04 eV per atom on average."}, "notes": ["A learned potential took the relaxation's first steps, and DFT finished it. No distortion of lower symmetry was looked for, except any that an order of spins or orbitals brings, so the crystal may be unstable against one.", "The values with spin–orbit coupling rest on a further run, with no atom moved and the spins started along c. All the others leave it out.", "The hull is built from a list of measured and predicted phases of these elements, in the same method. Most of those were relaxed by a learned potential and then loosely by DFT, which in a few left the potential's cell as it was.", "The energies of the metals with a U, and of O₂, F₂ and Cl₂, each have a shift that is fitted to measured formation enthalpies.", "A label such as Mo1 counts that element's sites, in the structure's order.", "The formation energy is relative to bcc Cs, uranium's fitted energy, Mo's fitted energy and O₂'s fitted energy.", "Our list of phases has no other structure of this formula, so none was compared.", "Uranium has no stable isotope, so this crystal is radioactive.", "The formation energy isn't corrected for spin–orbit coupling.", "The gap in r²SCAN+U may be too narrow, but a U on Mo or W can also open a gap in a crystal that is really a metal.", "r²SCAN+U can choose the wrong magnetic order, or give one to a crystal that really has none.", "A U can give moments to a compound with one d electron that really has none, as it does the metal SrVO₃, and VO₂, whose ions really pair.", "With a U, an order of the d orbitals can distort a crystal far more than it really does."], "caution": "Some of these results are doubtful; see the notes after them.", "values": {"formation_energy_eV_per_atom": -2.334, "energy_above_hull_meV_per_atom": 46, "band_gap_eV": 0.75, "gap_is_direct": false, "least_direct_gap_eV": 0.84, "density_g_per_cm3": 5.55, "volume_Å3_per_atom": 16.35, "magnetic_order": "ferromagnetic", "kind_of_order_is_decided_in_this_method": true, "net_moment_μB_per_formula_unit": 2.0, "band_gap_with_spin_orbit_eV": 0.72, "dimensions_of_bonding": 3, "is_polar": false, "nearest_neighbours_Å": {"Mo–O": 1.82, "U–O": 2.03, "Cs–O": 3.21}, "neighbours": {"Cs": "14 O at 3.21 to 3.79 Å [4 more O at 3.98 to 4.07 Å]", "U": "6 O (4 at 2.03 and 2 at 2.20 Å) [UO₆ octahedron, angles 86 to 93°]", "Mo1 and Mo2": "6 O at 1.85 to 2.03 Å [MoO₆ octahedron]", "Mo3": "6 O (2 at 1.82, 2 at 1.89 and 2 at 2.05 Å) [MoO₆ octahedron, uneven bonds, angles 84 to 95°]", "O1": "1 Mo at 2.03 Å, 1 U at 2.03 Å and 3 Cs (1 at 3.36, 1 at 3.76 and 1 at 3.79 Å)", "O2": "1 Mo at 2.02 Å, 1 U at 2.03 Å and 3 Cs (1 at 3.21, 1 at 3.63 and 1 at 3.72 Å)", "O3": "1 Mo at 1.89 Å, 1 U at 2.20 Å and 2 Cs at 3.32 and 3.45 Å", "O4": "2 Mo at 1.85 and 2.00 Å (145° apart) and 2 Cs at 3.32 and 3.74 Å", "O5 and O6": "2 Mo at 1.82 to 2.05 Å (145 to 147° apart) and 2 Cs at 3.28 to 3.75 Å"}, "shortest_distances_of_other_pairs_Å": {"Mo–Mo": 3.66, "U–Mo": 3.77}, "lowest_mixture_of_other_formulas": [{"formula": "Cs2UMo2O10", "space_group": "Pbca", "share_of_atoms": 0.833, "formation_energy_eV_per_atom": -2.445}, {"formula": "MoO2", "space_group": "P4_2/mnm", "share_of_atoms": 0.167, "formation_energy_eV_per_atom": -2.052, "structure_is_from": "the Materials Project"}], "energy_above_that_mixture_meV_per_atom": 46}, "structure": {"cell": {"a": 7.597, "b": 7.346, "c": 12.792, "beta": 124.48}, "sites": [["Cs", "4g", 0.1401, 0.2365, 0.1312], ["U", "2e", 0, 0.7531, 0.25], ["Mo", "2b", 0.5, 0.5, 0], ["Mo", "2d", 0.5, 0, 0], ["Mo", "2f", 0.5, 0.741, 0.25], ["O", "4g", 0.185, 0.4434, 0.878], ["O", "4g", 0.1859, 0.0509, 0.8767], ["O", "4g", 0.2072, 0.2267, 0.6817], ["O", "4g", 0.4535, 0.2602, 0.4456], ["O", "4g", 0.4554, 0.4284, 0.6334], ["O", "4g", 0.4577, 0.0606, 0.6255]], "relaxed_in": "r²SCAN+U (U = 1 eV on uranium and 2.7 eV on Mo)", "before_relaxation": {"source": "a calculated one from the Alexandria database", "space_group": "R-3m", "cell": {"a": 7.427, "c": 19.019}, "sites": [["Cs", "6c", 0, 0, 0.3785], ["U", "3a", 0, 0, 0], ["Mo", "9d", 0.5, 0, 0.5], ["O", "18h", 0.1236, 0.8764, 0.181], ["O", "18h", 0.1327, 0.8673, 0.9364]]}}, "notes_on_the_results": {"notes": ["The crystal's relaxation began in space group R-3m with 18 atoms in the primitive cell, and didn't keep that symmetry.", "Through its 6 O, U shares corners with 6 Mo. Through its 6 O, each Mo shares corners with 2 U and 4 Mo (Mo–O–Mo 145 to 147°). That count leaves out Cs.", "Occupations of the f and d shells' natural orbitals, out of 1 for each spin, with U = 2.7 eV on Mo and 1 eV on uranium: U, majority 0.36, 0.33, 0.21, 0.20, 0.14, 0.13, 0.00 and minority 0.30, 0.29, 0.19, 0.14, 0.12, 0.11, 0.00; Mo3, majority 0.42 × 2, 0.41, 0.39, 0.36 and minority 0.41, 0.40, 0.36, 0.35, 0.34; Mo1, majority 0.91, 0.46, 0.40, 0.36, 0.34 and minority 0.38, 0.35, 0.29, 0.28, 0.18; Mo2, majority 0.92, 0.41, 0.37, 0.36, 0.34 and minority 0.38, 0.35, 0.31, 0.29, 0.20.", "The electrons with a U may settle in several states, and this is the lowest that a search found in this cell. The orbitals with a U have less symmetry than the starting structure, and the atoms were free to follow.", "The band gap is indirect, from a point near k = (0.17, 0.5, −0.37) to Γ. Both edges of the gap belong to the majority spin. The least direct gap within one spin lies at the zone-boundary point k = (0.5, 0.5, 0). Here k is in the reciprocal axes of the conventional cell."]}, "run_times": {"relaxation_and_ground_state": ["The learned potential PET-OMat, first guess at the structure, which DFT may not use (18 atoms): 14 s on 4 vCPUs (Intel Xeon).", "r²SCAN+U single point, 18 runs: from 17 s (18 atoms, 4×4×4 k-mesh, light settings) to 2.8 min (18 atoms, 50 k-points, spin-polarised) on 4 vCPUs (Intel Xeon), summing to 25 min.", "r²SCAN+U single point, 18 runs (spin-polarised): from 22 s (18 atoms, 4×4×4 k-mesh, light settings) to 4.5 min (36 atoms, 72 k-points) on 16 vCPUs (Intel Xeon), summing to 26 min.", "r²SCAN+U search for the lowest filling of the orbitals, 4 runs (spin-polarised, light settings): from 90 s (36 atoms, 4 k-points) to 4.6 min (18 atoms, 2×2×2 k-mesh) on 4 vCPUs (Intel Xeon), summing to 14 min.", "r²SCAN+U search for the lowest filling of the orbitals (36 atoms, 4 k-points, spin-polarised, light settings): 76 s on 16 vCPUs (Intel Xeon).", "r²SCAN+U relaxation, 6 runs (spin-polarised): from 84 s (18 atoms, 5×5×5 k-mesh, 5 steps) to 13 min (36 atoms, 72 k-points, 14 steps) on 16 vCPUs, summing to 38 min.", "r²SCAN+U single point with band energies, 4 runs (36 atoms, spin-polarised): from 1.7 min (72 k-points, bands at 10 k-points) to 7.2 min (72 k-points, bands at 73 k-points) on 16 vCPUs (Intel Xeon), summing to 15 min.", "r²SCAN+U+SOC single point with band energies (36 atoms, 24 k-points, bands at 17 k-points): 31 min on 16 vCPUs (Intel Xeon).", "Together these used 32 vCPU-hours."]}}